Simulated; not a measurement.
{"formula": "Rh7In3", "space_group": "C2/m", "property": "Bader charges", "method": {"name": "r²SCAN, with Bader's analysis of the density", "program": "our DFT code", "known_error": "In our tests on over 100 crystals, our DFT code's and VASP's mean charges of an element differed by 0.01 e in the median, and by about 0.3 e at most, in perchlorates, where our DFT code's match a calculation with all the electrons."}, "notes": ["Sites are numbered by element in the order of the structure's list, and are given only where an element's atoms differ by 0.05 e or more.", "A Bader charge is not an oxidation state: in a salt it's usually smaller, and in an alloy it also counts how the atoms share the space.", "Our own script averages the atoms' charges, and gives any maximum of the density on a bond between two like atoms of a non-metal or metalloid to those atoms.", "Electrons between the atoms, as in an electride, count as an atom's unless the density has a maximum there."], "structure": {"cell": {"a": 14.208, "b": 4.048, "c": 5.547, "beta": 104.85}, "sites": [["Rh", "2a", 0, 0, 0], ["Rh", "4i", 0.2026, 0, 0.6061], ["Rh", "4i", 0.4004, 0, 0.1997], ["Rh", "4i", 0.4023, 0, 0.6908], ["In", "2c", 0, 0, 0.5], ["In", "4i", 0.1937, 0, 0.1119]], "relaxed_in": "r²SCAN", "starting_structure": "a calculated one from the Open Quantum Materials Database"}, "values": {"mean_charges_e": {"Rh": -0.33, "In": 0.76}, "charges_of_unlike_sites_e": {"Rh1": -0.32, "Rh2": -0.38, "Rh3": -0.36, "Rh4": -0.24, "In1": 0.82, "In2": 0.73}, "mean_basin_volumes_Å3": {"Rh": 16.0, "In": 14.0}}, "ground_state": {"method": "r²SCAN", "program": "our DFT code", "energy_above_hull_meV_per_atom": 92, "magnetic_order": "none"}, "run_times": {"this_property": ["Our DFT code, r²SCAN single point with Bader charges (10 atoms, 576 k-points): 16 s on 16 vCPUs (Intel Xeon)."]}}